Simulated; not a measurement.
{"property": "core-level binding energies and their shifts (XPS)", "surface": "hydroxylated anatase TiO₂(001), with 4.7 terminal OH per nm²", "species": "ZrCl4 (zirconium tetrachloride), adsorbed whole. Its Zr is bonded to 3 O of the surface; 3 of its Cl are each bonded to 1 Ti of the surface. Within the slab 2 Ti–O bonds formed.", "structure_from": "r²SCAN+rVV10 in our DFT code relaxed it, after a search with a learned potential. It's the lowest structure found in which the adsorbate stays whole, and its reactions, which may lead lower, weren't searched for. In that functional it lies at -1.87 eV from the clean slab and the free adsorbate.", "series": ["Core levels after adsorption of compounds of Zr on hydroxylated anatase TiO₂(001), with 4.7 terminal OH per nm², changing the ligands", "Core levels after adsorption of the compounds MCl4 on hydroxylated anatase TiO₂(001), with 4.7 terminal OH per nm², changing the central atom M", "Core levels after adsorption of ZrCl4 on hydroxylated crystalline oxides, changing the oxide", "Core levels after adsorption of ZrCl4 on anatase TiO₂(001), changing how the surface is ended"], "slab": "The slab was cut from the bulk crystal, with 4 trilayers, of which the lowest 2 are held. Split water has opened every third row of its Ti–O–Ti bridges, at places that were sought with the learned potential PET-MAD and ranked in r²SCAN+rVV10. Its back has the same ending, which is held too. Here its cell has 12 H, 78 O, 36 Ti, Zr and 4 Cl in all, on 1.28 nm², which makes 0.78 of the added species per nm². The spacing of the opened rows is this cell's, and the slab leaves out the real clean face's reconstruction. One OH in six gives no hydrogen bond.", "definition": "A binding energy is the energy that takes one electron out of that atom's core shell, with the other electrons relaxed and the nuclei held, as in the main line of an X-ray photoelectron spectrum (XPS). It counts from the clean face's vacuum level, with the substrate's own lines held where they are on the clean face, as spectra are aligned in practice. A measured spectrum counts from the sample's Fermi level, and so lies several eV lower, so it's the distances between the lines here, the substrate's included, that compare with one. A shift is this line less the other, so that a positive one is a higher binding energy. Its initial-state part is the change in the depth of the shell's Kohn–Sham level without a hole, and its final-state part is the rest, which is negative where the hole is better screened. Satellites, multiplets and vibrations are left out.", "method": "Plane-wave PAW DFT in VASP 6.6.1, in r²SCAN, HSE06 and PBEsol, all on that one structure, with a cutoff of 450 eV, real-space projectors, Gaussian smearing of 0.05 eV, a shifted 2×2 mesh, and the Coulomb kernel cut off across the vacuum. The PAW files are H, O, Ti_sv, Zr_sv and Cl_GW. Each energy is the difference of two self-consistent total energies, with and without the hole (ΔSCF). The hole is spherical and has no spin, and the rest of the core is frozen. The runs have no spin. The electron leaves the slab. Our own classical correction turns the thin slab, with a hole in every cell, into a thick solid with one hole. It treats the hole as a charge in a layered dielectric (after Komsa and Pasquarello, Phys. Rev. Lett. 110, 095505, 2013), whose permittivity is the slab's own answer to a field in r²SCAN. With a hole the bands' fillings are held, with few or no empty bands, so VASP's warnings of too few bands and of their order are expected. The energy is minimised until a step gains under 3 meV, or for at most 16 steps (twice, if those still gain over 30), in PBEsol from the ground state's orbitals, and then in each other functional from the last one's. That aims at the state which grows out of the ground state, though where the hole pulls an empty level down, electrons can drift into it. HSE06 took one point of that mesh, plus r²SCAN's change from there to the whole mesh. Charges are Bader's, from critic2, and count the hole's own. They're only a rough guide to a shift, since a hole makes its atom's basin swell, and the border between two atoms of one element moves easily. So a species' gain of Bader electrons overstates what the hole draws from the slab, most of all where its atom is bonded to the surface. A bond here is a distance within about 0.4 Å of the sum of two covalent radii.", "scale": "The calculation gives only differences, so each functional is made to match one measured line of each element, which no shift depends on: Zr 3d5/2 at 178.8 eV from the Fermi level in zirconium (as given by the X-Ray Data Booklet), with HSE06 made to match r²SCAN on ZrCl4 gas instead; Cl 2p3/2 at 207.39 eV in HCl gas (as given by Beach, 1985); Ti 2p3/2 at 453.8 eV from the Fermi level in titanium (as given by the X-Ray Data Booklet), with HSE06 made to match r²SCAN on TiCl4 gas instead; O 1s at 539.9 eV in H2O gas (as given by Ozaki et al., 2016). ", "known_errors": "Our lab check was on OH, water and small molecules on oxides, half of them on TiO₂. r²SCAN missed 14 measured shifts between two lines of one element in one sample by 0.30 eV on average, or 11% of their mean size (HSE06 by 0.31 eV and PBEsol by 0.29 eV), and by 1.1 at most, and had the right sign in 14 of the 14 of 0.2 eV or more. It missed 4 distances between lines of unlike elements by 0.34 eV on average, or 0.16% (HSE06 by 0.26 eV and PBEsol by 0.53 eV), and by 0.5 at most. That met our own marks. It had no case like this one, with such a species on this sort of substrate, so these values' errors may be larger. A transition metal's own line in a compound is less sure: r²SCAN missed 6 measured shifts of Ti, Cr, Fe and Co between gases by 0.45 eV on average, or 18% (HSE06 by 0.30 eV). The scale of Zr and Ti is set in a metallic crystal, and carries over to other materials less well. On such scales r²SCAN's binding energies of gases were off from measurements by -0.1 to +0.1 eV for Sn, -1.2 to -0.3 eV for Ti, -1.1 to -0.3 eV for Cr, +0.3 to +0.4 eV for Fe and +0.2 to +0.9 eV for Co (at most 0.3%), and no other element was tested. A distance between such a line and another element's has that error too, and shifts between like compounds should be surer. On the molecules by which we chose the PAW files, r²SCAN's shifts differed on average from those of all-electron PySCF, whose whole core relaxes, by 0.05 eV for Zr (2%; 4 molecules; 0.05 eV in the final-state part alone), 0.09 eV for Cl (3%; 7 molecules; 0.03 eV in the final-state part alone), 0.09 eV for Ti (3%; 3 molecules; 0.10 eV in the final-state part alone) and 0.03 eV for O (2%; 8 molecules; 0.05 eV in the final-state part alone). In tests on a few insulators and semiconductors, a line moved by 0.03 eV on average and 0.16 at most with the holes twice as far apart, at the same coverage (21 holes, in PBEsol); by 0.03 eV on average and 0.10 at most with a thicker slab (9 holes, in PBEsol); by 0.01 eV on average and 0.08 at most with a finer k-mesh (15 holes, in PBEsol); by 0.03 eV on average and 0.13 at most with a cutoff of 600 eV and exact projectors (9 holes, in r²SCAN). Between our thin slabs of one compound, the distance of the substrate's own lines from each other varies by up to about 0.4 eV (0.7 in SrTiO₃). No shift of a surface species from a free molecule was checked against measurements, and such a one also has the error of the face's vacuum level. The lines are for this coverage, and include the field of the species in the other cells. In three PBEsol tests outside metals, a quarter of the coverage moved a line by 0.14 to 0.37 eV, or 14 to 27% of the species' change to the vacuum level. A line also depends on its structure: bonds 0.02 Å shorter moved one molecule's Hf 4f by 0.22 eV.", "not_calculated": "The lines of 1 further sort of atom in or beside the species.", "substrate": {"about": "Its own lines are of a hole on one atom near the clean slab's middle, which is only 5 Å under its outermost atoms, moved by their initial-state shifts to the mean of that element's atoms there.", "binding_energy_eV": {"Ti 2p3/2": {"r²SCAN": 463.5, "HSE06": 463.84, "PBEsol": 463.03}, "O 1s": {"r²SCAN": 535.65, "HSE06": 535.76, "PBEsol": 535.69}}, "standard_deviation_of_those_atoms'_levels_in_r²SCAN_eV": {"Ti": 0.06, "O": 0.12}, "electronic_permittivity_in_the_slab's_middle_in_r²SCAN": 5.7, "change_of_the_vacuum_level_from_the_clean_face's_in_r²SCAN_eV": 0.43}, "lines": [{"line": "Zr 3d5/2", "atom": "Zr1", "which_is": "Zr in ZrCl4, bonded to 4 Cl, and to 3 O of the surface", "atoms_like_it_with_itself": 1, "bond_lengths_ang": {"Cl": [2.4, 2.57, 2.64, 2.66], "surface O": [2.12, 2.17, 2.2]}, "height_over_the_clean_face's_outermost_heavy_atom_ang": 0.4, "binding_energy_eV": {"r²SCAN": 187.86, "HSE06": 187.94, "PBEsol": 187.38}, "shifts": [{"from": "free ZrCl4's Zr bonded to 4 Cl", "eV": {"r²SCAN": -1.49, "HSE06": -1.41, "PBEsol": -1.57}, "initial-state_part_in_r²SCAN_eV": -0.06, "final-state_part_in_r²SCAN_eV": -1.43}], "in_r²SCAN": {"bader_charge_without_and_with_the_hole_e": [2.53, 2.49], "species'_gain_of_bader_electrons_with_the_hole": 0.51, "correction_for_the_hole's_images_already_included_eV": 2.63}}, {"line": "Cl 2p3/2", "atom": "Cl2", "which_is": "Cl in ZrCl4, bonded to Zr, and to Ti of the surface", "atoms_like_it_with_itself": 3, "bond_lengths_ang": {"Zr": [2.66], "surface Ti": [2.45]}, "height_over_the_clean_face's_outermost_heavy_atom_ang": 0.8, "binding_energy_eV": {"r²SCAN": 204.05, "HSE06": 204.15, "PBEsol": 204.03}, "shifts": [{"from": "free ZrCl4's Cl bonded to Zr", "eV": {"r²SCAN": -1.95, "HSE06": -1.88, "PBEsol": -1.98}, "initial-state_part_in_r²SCAN_eV": -0.48, "final-state_part_in_r²SCAN_eV": -1.47}], "in_r²SCAN": {"bader_charge_without_and_with_the_hole_e": [-0.65, 0.03], "species'_gain_of_bader_electrons_with_the_hole": 0.28, "range_of_the_like_atoms'_initial-state_shifts_from_this_one_eV": [-0.06, 0.13], "correction_for_the_hole's_images_already_included_eV": 2.6}}, {"line": "Cl 2p3/2", "atom": "Cl3", "which_is": "Cl in ZrCl4, bonded to Zr", "atoms_like_it_with_itself": 1, "bond_lengths_ang": {"Zr": [2.4]}, "height_over_the_clean_face's_outermost_heavy_atom_ang": 2.8, "binding_energy_eV": {"r²SCAN": 203.17, "HSE06": 203.25, "PBEsol": 203.22}, "shifts": [{"from": "free ZrCl4's Cl bonded to Zr", "eV": {"r²SCAN": -2.83, "HSE06": -2.78, "PBEsol": -2.79}, "initial-state_part_in_r²SCAN_eV": -1.52, "final-state_part_in_r²SCAN_eV": -1.31}], "in_r²SCAN": {"bader_charge_without_and_with_the_hole_e": [-0.61, 0.08], "species'_gain_of_bader_electrons_with_the_hole": 0.3, "correction_for_the_hole's_images_already_included_eV": 2.86}}, {"line": "Ti 2p3/2", "atom": "Ti4", "which_is": "surface Ti bonded to 5 O, and to Cl of the species", "atoms_like_it_with_itself": 3, "bond_lengths_ang": {"O": [1.88, 1.91, 1.93, 1.96, 1.98], "species Cl": [2.53]}, "height_over_the_clean_face's_outermost_heavy_atom_ang": -1.6, "doubt": "Its energy was slow to settle, probably as electrons drifted into a level that the hole pulls down. So every functional's value may include some or all of that transfer, and a measured line may be split, or lie higher. ", "binding_energy_eV": {"r²SCAN": 463.35, "HSE06": 463.68, "PBEsol": 462.87}, "shifts": [{"from": "the substrate's own line", "eV": {"r²SCAN": -0.15, "HSE06": -0.16, "PBEsol": -0.16}, "initial-state_part_in_r²SCAN_eV": -0.14, "final-state_part_in_r²SCAN_eV": -0.01}], "in_r²SCAN": {"bader_charge_without_and_with_the_hole_e": [2.29, 2.07], "range_of_the_like_atoms'_initial-state_shifts_from_this_one_eV": [-0.06, 0.06], "correction_for_the_hole's_images_already_included_eV": 2.42}}, {"line": "O 1s", "atom": "O5", "which_is": "surface O bonded to 2 Ti, and to Zr of the species", "atoms_like_it_with_itself": 2, "bond_lengths_ang": {"Ti": [1.88, 2.06], "species Zr": [2.17]}, "height_over_the_clean_face's_outermost_heavy_atom_ang": -1.2, "binding_energy_eV": {"r²SCAN": 535.46, "HSE06": 535.55, "PBEsol": 535.52}, "shifts": [{"from": "the substrate's own line", "eV": {"r²SCAN": -0.19, "HSE06": -0.21, "PBEsol": -0.16}, "initial-state_part_in_r²SCAN_eV": -0.31, "final-state_part_in_r²SCAN_eV": 0.12}], "in_r²SCAN": {"bader_charge_without_and_with_the_hole_e": [-1.21, -0.79], "range_of_the_like_atoms'_initial-state_shifts_from_this_one_eV": [0.0, 0.14], "correction_for_the_hole's_images_already_included_eV": 2.45}}, {"line": "O 1s", "atom": "O6", "which_is": "surface O bonded to H and Ti, and to Zr of the species", "atoms_like_it_with_itself": 1, "bond_lengths_ang": {"H": [0.96], "Ti": [2.01], "species Zr": [2.12]}, "height_over_the_clean_face's_outermost_heavy_atom_ang": 0.4, "binding_energy_eV": {"r²SCAN": 537.33, "HSE06": 537.42, "PBEsol": 537.26}, "shifts": [{"from": "the substrate's own line", "eV": {"r²SCAN": 1.68, "HSE06": 1.66, "PBEsol": 1.58}, "initial-state_part_in_r²SCAN_eV": 0.4, "final-state_part_in_r²SCAN_eV": 1.28}], "in_r²SCAN": {"bader_charge_without_and_with_the_hole_e": [-1.27, -0.8], "correction_for_the_hole's_images_already_included_eV": 2.57}}, {"line": "Ti 2p3/2", "atom": "Ti7", "which_is": "surface Ti bonded to 6 O", "atoms_like_it_with_itself": 1, "bond_lengths_ang": {"O": [1.81, 1.83, 1.97, 1.97, 2.11, 2.16]}, "height_over_the_clean_face's_outermost_heavy_atom_ang": -1.5, "doubt": "Its energy was slow to settle, probably as electrons drifted into a level that the hole pulls down. So every functional's value may include some or all of that transfer, and a measured line may be split, or lie higher. ", "binding_energy_eV": {"r²SCAN": 463.22, "HSE06": 463.52, "PBEsol": 462.77}, "shifts": [{"from": "the substrate's own line", "eV": {"r²SCAN": -0.28, "HSE06": -0.32, "PBEsol": -0.26}, "initial-state_part_in_r²SCAN_eV": -0.52, "final-state_part_in_r²SCAN_eV": 0.24}], "in_r²SCAN": {"bader_charge_without_and_with_the_hole_e": [2.33, 2.13], "correction_for_the_hole's_images_already_included_eV": 2.42}}, {"line": "Ti 2p3/2", "atom": "Ti8", "which_is": "surface Ti bonded to 6 O", "atoms_like_it_with_itself": 1, "bond_lengths_ang": {"O": [1.83, 1.89, 1.98, 1.99, 2.01, 2.18]}, "height_over_the_clean_face's_outermost_heavy_atom_ang": -1.5, "doubt": "Its energy was slow to settle, probably as electrons drifted into a level that the hole pulls down. So every functional's value may include some or all of that transfer, and a measured line may be split, or lie higher. ", "binding_energy_eV": {"r²SCAN": 463.5, "HSE06": 463.85, "PBEsol": 463.01}, "shifts": [{"from": "the substrate's own line", "eV": {"r²SCAN": 0.0, "HSE06": 0.01, "PBEsol": -0.02}, "initial-state_part_in_r²SCAN_eV": -0.01, "final-state_part_in_r²SCAN_eV": 0.01}], "in_r²SCAN": {"bader_charge_without_and_with_the_hole_e": [2.32, 2.1], "correction_for_the_hole's_images_already_included_eV": 2.42}}], "agreement_of_the_functionals": {"shifts_whose_sign_they_agree_on": 7, "shifts_whose_sign_they_disagree_on": 0, "other_shifts_within_0.1_eV_of_zero_in_one_or_more": 1, "their_mean_span": "0.07 eV, or 7% of the shifts' mean size"}, "clean_face's_top_atoms'_binding_energies_in_r²SCAN_eV": ["O bonded to H and Ti, 0.1 Å deep: 536.17", "O bonded to H and Ti, 0.1 Å deep: 536.97", "Ti bonded to 5 O, 1.7 Å deep: 463.21", "O bonded to 2 Ti, 0.9 Å deep: 535.73", "O bonded to 3 Ti, 1.9 Å deep: 535.79", "O bonded to 3 Ti, 3.5 Å deep: 535.63"], "structure": {"about": "In Å, with z along the outward normal. The atoms with lines are numbered, and the rest of the species and the slab's nearest atoms follow.", "cell_ang": [[11.325, 0.0, 0.0], [0.0, 11.325, 0.0], [0.0, 0.0, 24.0]], "atoms": ["Zr1 0.00 0.00 0.00", "Cl2 -1.75 1.95 0.43", "Cl3 0.15 -0.14 2.39", "Ti4 -1.98 -1.77 -2.04", "O5 -1.48 -0.01 -1.59", "O6 1.25 -1.71 -0.01", "Ti7 -1.98 -5.79 -1.89", "Ti8 1.82 -1.75 -1.94", "Cl 1.67 1.92 0.41", "Cl -1.87 -1.80 0.49", "H 1.13 -2.46 0.57", "O -2.04 -7.60 -1.90", "O 1.46 0.02 -1.65", "O -1.89 -5.68 -0.07", "O 3.68 -1.81 -2.28", "O -3.85 -1.58 -2.36", "O -1.99 -1.87 -3.96", "O -0.08 -2.08 -2.42", "O -3.88 -5.71 -2.42", "O -0.09 -5.63 -2.43", "O -2.12 -3.70 -1.64", "O 1.84 -1.89 -3.93", "Ti -1.97 1.95 -2.01", "O -1.99 -5.59 -4.04", "O 1.68 -3.88 -1.48", "H -2.27 -3.75 -0.68", "Ti 1.82 2.09 -2.01", "H 0.71 -3.85 -1.34", "H -1.88 -6.49 0.46", "O -0.06 2.05 -2.41", "O 1.89 3.87 -1.70", "Ti -3.90 -1.88 -4.34", "Ti -0.06 -1.92 -4.35", "O -3.83 1.74 -2.39"]}, "run_times": ["the ground state of a slab in VASP, in PBEsol and then r²SCAN, with its answer to a field (131 atoms): 2,093 s on 16 vCPUs (Intel Xeon).", "the ground state of a slab in VASP, in PBEsol and then r²SCAN and then HSE06 (131 atoms): 4,842 s on 16 vCPUs (AMD EPYC).", "a core hole of a slab in VASP, in PBEsol and then r²SCAN, 8 runs (131 atoms): 668 to 1,393 s each on 16 vCPUs (AMD EPYC, Intel Xeon).", "a core hole of a slab in VASP, in PBEsol and then r²SCAN and then HSE06, 8 runs (131 atoms): 1,996 to 5,273 s each on 16 vCPUs (AMD EPYC, Intel Xeon)."]}